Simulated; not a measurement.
{"formula": "CaGeN2", "space_group": "I-42d", "property": "band gap", "method": {"name": "HSE06, without phonons or spin–orbit coupling, but for the values that name the coupling", "program": "dft"}, "values": {"band_gap_eV": 4.03, "gap_type": "direct", "valence_top_at": "Γ", "conduction_bottom_at": "Γ", "least_direct_gap_eV": 4.03, "band_gap_with_spin_orbit_eV": 4.03}, "structure": {"cell": {"a": 5.419, "c": 7.158}, "sites": [["Ca", "4a", 0, 0, 0], ["Ge", "4b", 0, 0, 0.5], ["N", "8d", 0.3295, 0.25, 0.125]], "relaxed_in": "r²SCAN", "starting_structure": "a calculated one from the Materials Project"}, "ground_state": {"method": "r²SCAN", "program": "dft", "energy_above_hull_meV_per_atom": 0, "band_gap_eV": 3.35, "magnetic_order": "none"}, "notes_on_the_results": {"notes": ["Spin–orbit coupling doesn't change the gap in r²SCAN on this structure, and so is taken not to change HSE06's."], "on_the_method": {"known_error": "In our tests on crystals other than halides to which it gave 4 to 6 eV, HSE06 missed 14 measured band gaps by 0.4 eV on average, nearly always too narrow, and 28 edges of absorption by as much, either way."}}, "run_times": {"this_property": ["HSE06 single point with band energies (8 atoms, 75 k-points, bands at 1 k-point): 17 s on 16 vCPUs (AMD EPYC).", "r²SCAN+SOC single point with band energies (8 atoms, 5×5×5 k-mesh, with a search for the band edges): 10 s on 16 vCPUs (AMD EPYC).", "Together these used 7.2 vCPU-minutes.", "Of these, the runs added for a study of the band edges with spin–orbit coupling used 2.7 vCPU-minutes."]}}